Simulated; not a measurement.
{"formula": "LaAgAuIn", "space_group": "F-43m", "property": "Bader charges", "method": {"name": "r²SCAN, with Bader's analysis of the density", "program": "our DFT code", "known_error": "In our tests on over 100 crystals, our DFT code's and VASP's mean charges of an element differed by 0.01 e in the median, and by about 0.3 e at most, in perchlorates, where our DFT code's match a calculation with all the electrons."}, "notes": ["A Bader charge is not an oxidation state: in a salt it's usually smaller, and in an alloy it also counts how the atoms share the space.", "Our own script averages the atoms' charges, and gives any maximum of the density on a bond between two like atoms of a non-metal or metalloid to those atoms.", "Electrons between the atoms, as in an electride, count as an atom's unless the density has a maximum there.", "The values leave out spin–orbit coupling."], "structure": {"cell": {"a": 7.192}, "sites": [["La", "4a", 0, 0, 0], ["Ag", "4c", 0.25, 0.25, 0.25], ["Au", "4d", 0.75, 0.75, 0.75], ["In", "4b", 0.5, 0.5, 0.5]], "relaxed_in": "r²SCAN", "starting_structure": "a calculated one from the Open Quantum Materials Database"}, "values": {"mean_charges_e": {"La": 1.53, "Ag": -0.54, "Au": -1.1, "In": 0.1}, "mean_basin_volumes_Å3": {"La": 21.0, "Ag": 22.6, "Au": 26.6, "In": 22.8}}, "ground_state": {"method": "r²SCAN", "program": "our DFT code", "energy_above_hull_meV_per_atom": 61, "magnetic_order": "none"}, "run_times": {"this_property": ["Our DFT code, r²SCAN single point with Bader charges (4 atoms, 13×13×13 k-mesh): 14 s on 4 vCPUs (AMD EPYC)."]}}